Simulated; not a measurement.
{"formula": "Ca2ZnMoO6", "space_group": "P2_1/c", "property": "Seebeck coefficient against doping and temperature", "of": {"carriers": "electrons"}, "method": {"name": "Boltzmann equation at a constant relaxation time, on r²SCAN's bands with spin–orbit coupling", "program": "The DFT code and BoltzTraP2 26.3.1", "known_error": "In our only tests with gaps over 1 eV in r²SCAN, on three oxides and TiCoSb, whose gaps reach 2.2 eV, it fell short of all 14 measured coefficients, typically by a third."}, "notes": ["BoltzTraP2 interpolated the bands from 306 k-points that symmetry leaves distinct, and misses further points near the edges by about 1 meV.", "Each mass is that of one parabolic band with as many electrons and the same conductivity or Seebeck coefficient.", "The values without an axis are for grains of all orientations side by side. In so low a symmetry the axes are the conductivity's principal ones, which are found anew at each doping and temperature.", "While one sign of carrier conducts, the coefficient depends on how the relaxation time changes with energy, and not on its length. The second set of values has scattering in proportion to the density of states, which in doped crystals missed measurements by more, nearly always falling short, and sometimes had the wrong sign.", "Doping only moves the Fermi level in the static crystal's bands, which is crude at 10²¹ per cm³. Phonon drag and polarons are left out, and whether the crystal can be so doped or so heated isn't calculated.", "The remaining notes are on the crystal's structure and ground state.", "The gap in r²SCAN is typically 20 to 30% too narrow, by our tests."], "caution": "Some of these results are doubtful; see the notes after them.", "values": {"net_doping_per_cm3": [1e+18, 1e+19, 1e+20, 1e+21], "seebeck_coefficient_microvolt_per_K": {"300 K": [-664, -466, -275, -123], "600 K": [-785, -587, -390, -202], "900 K": [-840, -641, -443, -249]}, "seebeck_coefficient_with_scattering_by_density_of_states_microvolt_per_K": {"300 K": [-568, -371, -182, -23], "600 K": [-693, -495, -298, -111], "900 K": [-762, -563, -365, -172]}, "seebeck_coefficient_by_axis_microvolt_per_K": {"best conducting": {"300 K": [-660, -462, -271, -118], "600 K": [-781, -583, -386, -199], "900 K": [-837, -639, -441, -246]}, "second": {"300 K": [-666, -469, -278, -128], "600 K": [-789, -591, -394, -207], "900 K": [-843, -644, -446, -251]}, "third": {"300 K": [-668, -470, -279, -127], "600 K": [-787, -589, -392, -203], "900 K": [-841, -643, -445, -250]}}, "conductivity_over_relaxation_time_1e18_per_ohm_m_s": {"300 K": [0.009, 0.09, 0.86, 6.1], "600 K": [0.0043, 0.043, 0.42, 3.6], "900 K": [0.0027, 0.027, 0.27, 2.4]}, "conductivity_over_relaxation_time_by_axis_1e18_per_ohm_m_s": {"best conducting": {"300 K": [0.013, 0.13, 1.2, 8.5], "600 K": [0.0059, 0.059, 0.58, 4.9], "900 K": [0.0036, 0.036, 0.36, 3.3]}, "second": {"300 K": [0.0082, 0.081, 0.78, 5.7], "600 K": [0.004, 0.04, 0.39, 3.4], "900 K": [0.0025, 0.025, 0.25, 2.3]}, "third": {"300 K": [0.0061, 0.061, 0.58, 4.2], "600 K": [0.003, 0.03, 0.29, 2.5], "900 K": [0.0019, 0.019, 0.19, 1.7]}}, "fermi_level_above_the_conduction_band_bottom_eV": {"300 K": [-0.13, -0.07, -0.01, 0.07], "600 K": [-0.35, -0.24, -0.12, 0.01], "900 K": [-0.6, -0.42, -0.25, -0.06]}, "conductivity_mass_in_electron_masses": {"300 K": [3.1, 3.1, 3.3, 4.6], "600 K": [6.5, 6.6, 6.7, 7.8], "900 K": [11, 11, 11, 12]}, "seebeck_mass_in_electron_masses": {"300 K": [3.7, 3.8, 3.9, 4.7], "600 K": [4.8, 4.8, 4.8, 4.9], "900 K": [4.9, 4.9, 4.9, 4.8]}, "highest_power_factor_over_relaxation_time_1e10_W_per_m_K2_s": {"300 K": 9.5, "600 K": 15, "900 K": 15}, "doping_at_that_power_factor_per_cm3": {"300 K": 6e+20, "600 K": 1e+21, "900 K": 1e+21}, "seebeck_coefficient_at_that_power_factor_microvolt_per_K": {"300 K": -148, "600 K": -202, "900 K": -249}, "gap_of_these_bands_eV": 2.64}, "structure": {"cell": {"a": 5.393, "b": 5.59, "c": 9.36, "beta": 124.9}, "sites": [["Ca", "4e", 0.2341, 0.0569, 0.7476], ["Zn", "2a", 0, 0, 0], ["Mo", "2d", 0.5, 0, 0.5], ["O", "4e", 0.1667, 0.1906, 0.4546], ["O", "4e", 0.2618, 0.716, 0.4483], ["O", "4e", 0.3533, 0.03, 0.2599]], "relaxed_in": "r²SCAN", "starting_structure": "a calculated one from the Alexandria database"}, "ground_state": {"method": "r²SCAN", "program": "dft", "energy_above_hull_meV_per_atom": 33, "magnetic_order": "none"}, "notes_on_the_results": {"notes": ["The bands have a gap of 2.64 eV, against a gap of 2.65 eV without spin–orbit coupling.", "Within 0.3 eV of their bottom, the conduction bands have minima at Γ (one valley), at the zone-boundary point k = (0.5, 0, 0) (one valley, 0.02 eV higher), at the zone-boundary point k = (0.5, 0.5, −0.5) (one valley, shared by 2 bands, 0.09 eV higher), at the zone-boundary point k = (0.5, 0, 0) (one valley, 0.12 eV higher) and further off at other points. Here k is in the reciprocal axes of the conventional cell. Valleys with a barrier of under 15 meV between them count as one.", "The highest power factor is sought among the dopings of 10¹⁷ to 10²¹ per cm³ that give the coefficient the carriers' own sign, and leave the Fermi level within 0.5 eV of the gap. At 600 and 900 K it is still rising at one of those limits."]}, "run_times": {"this_property": ["r²SCAN+SOC single point with band energies, 4 runs (20 atoms, 36 k-points): from 10 s (bands at 12 k-points) to 49 s (bands at 135 k-points) on 16 vCPUs (AMD EPYC), summing to 1.9 min.", "BoltzTraP2, band interpolation and Boltzmann transport (20 atoms, 20 bands, 306 irreducible k-points): 10 s on 4 vCPUs (AMD EPYC).", "BoltzTraP2, band interpolation and search for valleys (20 atoms, 20 bands, 306 irreducible k-points): 3 s on 4 vCPUs (Intel Xeon).", "Together these used 32 vCPU-minutes."]}}